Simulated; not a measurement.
{"series": "Crystals in Fm-3m with 2 Li, 1 Mg and 1 X in the primitive cell: Hall coefficients", "what_changes": "the element X, and at times its site or the structure's type", "about": "These values are gathered from the members' own records, and the series may have further members that aren't given here. A pair of members is compared in the methods that have both. The methods disagree on it if two put it in opposite orders, each by more than any stated margin, and it's otherwise too close to tell if one is within that margin. Signs are counted likewise. A percentage is null where the mean size is within the margin. Agreement between methods doesn't show that they're right.", "quantities": [{"quantity": "the mean weak-field Hall coefficient at 295 K, for equal mean free paths, in 1e-10 m³/C", "methods_and_checks": ["Plane-wave PAW DFT, on perfect crystals at zero pressure, some of which may really be disordered, or stable only at another pressure or temperature. The main method is r²SCAN. Every method takes the main one's 0 K lattice. The transport is semiclassical, and the scattering isn't calculated: all states are assumed to have equal paths. The mean is a third of the Hall tensor's trace, and is negative for electrons. Our Hall coefficients missed their lab check, which was fixed beforehand for equal paths. In 15 nonmagnetic compounds at room temperature, two of them silicides and none an aluminide, the main method's differed from the measured ones by a median 59%, with one sign wrong, and 5 of 14 elements' signs were wrong too. For equal times the compounds' differed by 57%, with no sign wrong. With the phonons' own scattering they differed by 39%, with no sign wrong, in the 14 that gave a value. Most of the measurements are of films or were read off figures, and three doubtful ones were left out. Other studies of three of our worst misses, which we looked for only afterwards, differ from those used by up to tenfold and lie nearer to ours, so these figures may overstate our errors up to twofold."], "members": [{"member": "Li2MgIn (Fm-3m)", "r²SCAN": 1.18, "PBEsol": 0.972, "LAK": 1.18, "HSE06": 1.14, "r²SCAN with spin–orbit coupling": 1.19}, {"member": "Li2MgTl (Fm-3m)", "r²SCAN": 0.876, "PBEsol": 0.707, "LAK": 0.82, "HSE06": 0.823, "r²SCAN with spin–orbit coupling": 1.04}, {"member": "Li2MgPb (Fm-3m)", "note": "The mean Hall coefficient's sign depends on the scattering: r²SCAN's for equal paths is the opposite of that for equal times and the phonons' own scattering in PBEsol and RPBE, and so may be wrong. In r²SCAN its bands' parts of the mean Hall coefficient for equal paths nearly cancel, so unequal scattering could change even its sign.", "r²SCAN": 0.714, "PBEsol": 0.479, "LAK": 0.603, "HSE06": 0.671, "r²SCAN with spin–orbit coupling": -0.68}], "agreement": {"margin": 0.05, "all methods": {"on_each_member's_sign": {"agree": 2, "disagree": 1}, "on_each_pair's_order": {"agree": 3, "disagree": 0}}, "PBEsol against r²SCAN": {"on_each_member's_sign": {"agree": 3, "disagree": 0}, "on_each_pair's_order": {"agree": 3, "disagree": 0}, "mean_difference": -0.204, "mean_absolute_difference_as_percent_of_the_mean_size": 22.1, "mean_absolute_difference_in_changes_between_members_as_percent_of_their_mean_size": 14.2}, "LAK against r²SCAN": {"on_each_member's_sign": {"agree": 3, "disagree": 0}, "on_each_pair's_order": {"agree": 3, "disagree": 0}, "mean_difference": -0.0557, "mean_absolute_difference_as_percent_of_the_mean_size": 6.0, "mean_absolute_difference_in_changes_between_members_as_percent_of_their_mean_size": 23.8}, "HSE06 against r²SCAN": {"on_each_member's_sign": {"agree": 3, "disagree": 0}, "on_each_pair's_order": {"agree": 3, "disagree": 0}, "mean_difference": -0.0453, "mean_absolute_difference_as_percent_of_the_mean_size": 4.9, "mean_absolute_difference_in_changes_between_members_as_percent_of_their_mean_size": 2.8}, "r²SCAN with spin–orbit coupling against r²SCAN": {"on_each_member's_sign": {"agree": 2, "disagree": 1}, "on_each_pair's_order": {"agree": 3, "disagree": 0}, "mean_difference": -0.407, "mean_absolute_difference_as_percent_of_the_mean_size": 56.6, "mean_absolute_difference_in_changes_between_members_as_percent_of_their_mean_size": 334.3}}}, {"quantity": "the mean weak-field Hall coefficient at 295 K, for equal relaxation times, in 1e-10 m³/C", "methods_and_checks": ["Plane-wave PAW DFT, on perfect crystals at zero pressure, some of which may really be disordered, or stable only at another pressure or temperature. The main method is r²SCAN. Every method takes the main one's 0 K lattice. The transport is semiclassical, and the scattering isn't calculated: all states are assumed to have equal times. The mean is a third of the Hall tensor's trace, and is negative for electrons. Our Hall coefficients missed their lab check, which was fixed beforehand for equal paths. In 15 nonmagnetic compounds at room temperature, two of them silicides and none an aluminide, the main method's differed from the measured ones by a median 59%, with one sign wrong, and 5 of 14 elements' signs were wrong too. For equal times the compounds' differed by 57%, with no sign wrong. With the phonons' own scattering they differed by 39%, with no sign wrong, in the 14 that gave a value. Most of the measurements are of films or were read off figures, and three doubtful ones were left out. Other studies of three of our worst misses, which we looked for only afterwards, differ from those used by up to tenfold and lie nearer to ours, so these figures may overstate our errors up to twofold."], "members": [{"member": "Li2MgIn (Fm-3m)", "r²SCAN": 1.01, "PBEsol": 0.725, "LAK": 0.975, "HSE06": 0.954, "r²SCAN with spin–orbit coupling": 0.939}, {"member": "Li2MgTl (Fm-3m)", "r²SCAN": 0.775, "PBEsol": 0.525, "LAK": 0.717, "HSE06": 0.683, "r²SCAN with spin–orbit coupling": 0.475}, {"member": "Li2MgPb (Fm-3m)", "note": "The mean Hall coefficient's sign depends on the scattering: r²SCAN's for equal paths is the opposite of that for equal times and the phonons' own scattering in PBEsol and RPBE, and so may be wrong. In r²SCAN its bands' parts of the mean Hall coefficient for equal paths nearly cancel, so unequal scattering could change even its sign.", "r²SCAN": -1.76, "PBEsol": -1.68, "LAK": -1.23, "HSE06": -1.96, "r²SCAN with spin–orbit coupling": -4.93}], "agreement": {"margin": 0.05, "all methods": {"on_each_member's_sign": {"agree": 3, "disagree": 0}, "on_each_pair's_order": {"agree": 3, "disagree": 0}}, "PBEsol against r²SCAN": {"on_each_member's_sign": {"agree": 3, "disagree": 0}, "on_each_pair's_order": {"agree": 3, "disagree": 0}, "mean_difference": -0.152, "mean_absolute_difference_as_percent_of_the_mean_size": 17.3, "mean_absolute_difference_in_changes_between_members_as_percent_of_their_mean_size": 13.2}, "LAK against r²SCAN": {"on_each_member's_sign": {"agree": 3, "disagree": 0}, "on_each_pair's_order": {"agree": 3, "disagree": 0}, "mean_difference": 0.146, "mean_absolute_difference_as_percent_of_the_mean_size": 17.6, "mean_absolute_difference_in_changes_between_members_as_percent_of_their_mean_size": 21.2}, "HSE06 against r²SCAN": {"on_each_member's_sign": {"agree": 3, "disagree": 0}, "on_each_pair's_order": {"agree": 3, "disagree": 0}, "mean_difference": -0.116, "mean_absolute_difference_as_percent_of_the_mean_size": 9.8, "mean_absolute_difference_in_changes_between_members_as_percent_of_their_mean_size": 5.2}, "r²SCAN with spin–orbit coupling against r²SCAN": {"on_each_member's_sign": {"agree": 3, "disagree": 0}, "on_each_pair's_order": {"agree": 3, "disagree": 0}, "mean_difference": -1.18, "mean_absolute_difference_as_percent_of_the_mean_size": 99.9, "mean_absolute_difference_in_changes_between_members_as_percent_of_their_mean_size": 111.9}}}, {"quantity": "the mean weak-field Hall coefficient at 295 K, for the phonons' own scattering, in 1e-10 m³/C", "methods_and_checks": ["Plane-wave PAW DFT, on perfect crystals at zero pressure, some of which may really be disordered, or stable only at another pressure or temperature. The main method is r²SCAN. The linearised Boltzmann equation was solved at 295 K, at each functional's own 0 K lattice and without spin–orbit coupling, with harmonic phonons and their couplings from density-functional perturbation theory. It leaves out thermal expansion, anharmonicity, defects and all other scattering. The mean is a third of the Hall tensor's trace, and is negative for electrons. Our Hall coefficients missed their lab check, which was fixed beforehand for equal paths. In 15 nonmagnetic compounds at room temperature, two of them silicides and none an aluminide, the main method's differed from the measured ones by a median 59%, with one sign wrong, and 5 of 14 elements' signs were wrong too. For equal times the compounds' differed by 57%, with no sign wrong. With the phonons' own scattering they differed by 39%, with no sign wrong, in the 14 that gave a value. Most of the measurements are of films or were read off figures, and three doubtful ones were left out. Other studies of three of our worst misses, which we looked for only afterwards, differ from those used by up to tenfold and lie nearer to ours, so these figures may overstate our errors up to twofold."], "members": [{"member": "Li2MgIn (Fm-3m)", "r²SCAN": 1.56, "PBEsol": 1.37, "RPBE": 1.15}, {"member": "Li2MgTl (Fm-3m)", "r²SCAN": 1.32, "PBEsol": 1.07, "RPBE": 0.623}, {"member": "Li2MgPb (Fm-3m)", "note": "In PBEsol the program puts the Hall tensor's numerical error at over 5%. With the phonons' scattering, the methods disagree on the mean Hall coefficient's sign.", "r²SCAN": 0.956, "PBEsol": -0.278, "RPBE": -0.385}], "agreement": {"margin": 0.05, "all methods": {"on_each_member's_sign": {"agree": 2, "disagree": 1}, "on_each_pair's_order": {"agree": 3, "disagree": 0}}, "PBEsol against r²SCAN": {"on_each_member's_sign": {"agree": 2, "disagree": 1}, "on_each_pair's_order": {"agree": 3, "disagree": 0}, "mean_difference": -0.558, "mean_absolute_difference_as_percent_of_the_mean_size": 43.6, "mean_absolute_difference_in_changes_between_members_as_percent_of_their_mean_size": 172.8}, "RPBE against r²SCAN": {"on_each_member's_sign": {"agree": 2, "disagree": 1}, "on_each_pair's_order": {"agree": 3, "disagree": 0}, "mean_difference": -0.816, "mean_absolute_difference_as_percent_of_the_mean_size": 63.8, "mean_absolute_difference_in_changes_between_members_as_percent_of_their_mean_size": 154.1}}}, {"quantity": "the transverse magnetoresistance at 295 K, in 10 T and for a path of 10 nm, in %", "methods_and_checks": ["Plane-wave PAW DFT, on perfect crystals at zero pressure, some of which may really be disordered, or stable only at another pressure or temperature. The main method is r²SCAN. Every method takes the main one's 0 K lattice. The transport is semiclassical, and the scattering isn't calculated: all states are assumed to have equal paths. It's a mean over three axes at right angles, and has no lab check."], "members": [{"member": "Li2MgIn (Fm-3m)", "r²SCAN": 0.73, "PBEsol": 0.7, "LAK": 0.73, "HSE06": 0.73, "r²SCAN with spin–orbit coupling": 0.66}, {"member": "Li2MgTl (Fm-3m)", "r²SCAN": 0.67, "PBEsol": 0.66, "LAK": 0.67, "HSE06": 0.67, "r²SCAN with spin–orbit coupling": 0.51}, {"member": "Li2MgPb (Fm-3m)", "r²SCAN": 1.4, "PBEsol": 1.4, "LAK": 1.4, "HSE06": 1.4, "r²SCAN with spin–orbit coupling": 0.88}], "agreement": {"margin": 0.01, "all methods": {"on_each_member's_sign": {"agree": 3, "disagree": 0}, "on_each_pair's_order": {"agree": 3, "disagree": 0}}, "PBEsol against r²SCAN": {"on_each_member's_sign": {"agree": 3, "disagree": 0}, "on_each_pair's_order": {"agree": 3, "disagree": 0}, "mean_difference": -0.0133, "mean_absolute_difference_as_percent_of_the_mean_size": 1.4, "mean_absolute_difference_in_changes_between_members_as_percent_of_their_mean_size": 4.1}, "LAK against r²SCAN": {"on_each_member's_sign": {"agree": 3, "disagree": 0}, "on_each_pair's_order": {"agree": 3, "disagree": 0}, "mean_difference": 0.0, "mean_absolute_difference_as_percent_of_the_mean_size": 0.0, "mean_absolute_difference_in_changes_between_members_as_percent_of_their_mean_size": 0.0}, "HSE06 against r²SCAN": {"on_each_member's_sign": {"agree": 3, "disagree": 0}, "on_each_pair's_order": {"agree": 3, "disagree": 0}, "mean_difference": 0.0, "mean_absolute_difference_as_percent_of_the_mean_size": 0.0, "mean_absolute_difference_in_changes_between_members_as_percent_of_their_mean_size": 0.0}, "r²SCAN with spin–orbit coupling against r²SCAN": {"on_each_member's_sign": {"agree": 3, "disagree": 0}, "on_each_pair's_order": {"agree": 3, "disagree": 0}, "mean_difference": -0.25, "mean_absolute_difference_as_percent_of_the_mean_size": 26.8, "mean_absolute_difference_in_changes_between_members_as_percent_of_their_mean_size": 61.6}}}]}